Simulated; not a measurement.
{"material": "amorphous B₀.₆Ta₀.₄O₁.₉ on 4H-SiC", "family": "amorphous insulators on GaN and silicon carbide", "design": {"channel": "4H-SiC", "host": "B", "guest": "Ta", "share": 0.4, "nitrogen": 0}, "what": "one periodic stack of amorphous B₀.₆Ta₀.₄O₁.₉ and 4H-SiC(0001), with two interfaces", "formula": "Ta15B23C120H24O84Si120", "method": "Quenched from the melt with the learned potential PET-MAD, and partly relaxed in r²SCAN with the channel's inner planes held. The barriers use this stack's line-up, HSE06 edges for the channel, and dielectric-dependent PBE0 edges for the vibrating glass. The channel is two mirrored halves, whose backs are capped with hydrogen and face each other across a gap.", "check_against_measurements": {"summary": "Barriers for holes were compared with 18 photoemission values from three groups, mostly of simple oxides on GaN. A change of insulator within one group's values was 0.63 eV off, against 1.03 eV for predicting no change, but among the metal oxides alone it was hardly better than predicting no change. Barriers for electrons failed the same check (1.6 eV off, no better than no change), and oxynitrides, the interface's own dipole and the other properties are unchecked.", "properties": {"barrier for holes": {"bar": "missed, with an error in a change of 0.63 eV, where 0.5 was allowed and predicting no change gives 1.03", "least_change_taken_as_resolved": "0.65 eV"}}, "failed": {"barrier for electrons": "an error in a change of 1.63 eV, against a bar of 0.50 and 1.60 for predicting no change"}}, "caveats": ["The hybrid's gaps of these glasses can miss those of real films by about 2 eV either way. Silica's is 9.9 eV against a measured 8.9 (Afanas'ev and Stesmans, 2000), and MgO's barriers on GaN are 2.3 eV for holes and 0.1 for electrons, against a measured 1.2 and 2.8 (Supardan and colleagues, 2019)."], "caution": "Some of these results are doubtful; see the notes after them.", "quench_ps": 13.8, "barriers_ev": {"electrons": 0.162, "holes": 3.472}, "r2scan_gap_at_one_k_point_ev": 1.841, "largest_force_left_ev_angstrom": 0.18, "structure_from_learned_potential": {"lattice_angstrom": [[9.228, 5.328, 0.0], [-9.228, 5.328, 0.0], [0.0, 0.0, 46.508]], "sites_fractional": [["Si", 0.0035, 0.4998, 0.5885], ["Si", 0.1663, 0.8371, 0.589], ["Si", 0.9971, 0.0048, 0.5888], ["Si", 0.1657, 0.3416, 0.5889], ["Si", 0.3384, 0.6748, 0.5898], ["Si", 0.3338, 0.1717, 0.5889], ["Si", 0.4976, 0.5011, 0.5893], ["Si", 0.6632, 0.836, 0.5894], ["Si", 0.4981, 0.002, 0.5891], ["Si", 0.6725, 0.3421, 0.5891], ["Si", 0.8346, 0.6663, 0.5888], ["Si", 0.8369, 0.1659, 0.5883], ["C", 0.1685, 0.6706, 0.5763], ["C", 0.332, 0.0037, 0.5757], ["C", 0.1667, 0.1723, 0.5763], ["C", 0.3343, 0.505, 0.5758], ["C", 0.5004, 0.8377, 0.5745], ["C", 0.502, 0.3365, 0.5757], ["C", 0.6666, 0.6681, 0.5766], ["C", 0.8307, 0.9986, 0.5745], ["C", 0.6689, 0.1711, 0.5773], ["C", 0.8386, 0.5035, 0.5748], ["C", 0.9991, 0.8368, 0.5765], ["C", 0.9995, 0.3342, 0.5742], ["Si", 0.1673, 0.6675, 0.5354], ["Si", 0.333, 0.0004, 0.5351], ["Si", 0.1666, 0.1679, 0.5354], ["Si", 0.3336, 0.5011, 0.5353], ["Si", 0.5, 0.8339, 0.5349], ["Si", 0.5003, 0.3338, 0.5352], ["Si", 0.6663, 0.6669, 0.5355], ["Si", 0.8325, 0.9993, 0.5347], ["Si", 0.6671, 0.1674, 0.5357], ["Si", 0.8343, 0.5003, 0.5348], ["Si", 0.9995, 0.8338, 0.5353], ["Si", 0.9998, 0.3333, 0.5345], ["C", 0.1667, 0.5, 0.5217], ["C", 0.3333, 0.8333, 0.5217], ["C", 0.1667, 1.0, 0.5217], ["C", 0.3333, 0.3333, 0.5217], ["C", 0.5, 0.6667, 0.5217], ["C", 0.5, 0.1667, 0.5217], ["C", 0.6667, 0.5, 0.5217], ["C", 0.8333, 0.8333, 0.5217], ["C", 0.6667, 1.0, 0.5217], ["C", 0.8333, 0.3333, 0.5217], ["C", 0.0, 0.6667, 0.5217], ["C", 0.0, 0.1667, 0.5217], ["Si", 0.1667, 0.5, 0.481], ["Si", 0.3333, 0.8333, 0.481], ["Si", 0.1667, 1.0, 0.481], ["Si", 0.3333, 0.3333, 0.481], ["Si", 0.5, 0.6667, 0.481], ["Si", 0.5, 0.1667, 0.481], ["Si", 0.6667, 0.5, 0.481], ["Si", 0.8333, 0.8333, 0.481], ["Si", 0.6667, 1.0, 0.481], ["Si", 0.8333, 0.3333, 0.481], ["Si", 0.0, 0.6667, 0.481], ["Si", 0.0, 0.1667, 0.481], ["C", 0.1667, 0.6667, 0.4674], ["C", 0.3333, 0.0, 0.4674], ["C", 0.1667, 0.1667, 0.4674], ["C", 0.3333, 0.5, 0.4674], ["C", 0.5, 0.8333, 0.4674], ["C", 0.5, 0.3333, 0.4674], ["C", 0.6667, 0.6667, 0.4674], ["C", 0.8333, 0.0, 0.4674], ["C", 0.6667, 0.1667, 0.4674], ["C", 0.8333, 0.5, 0.4674], ["C", 0.0, 0.8333, 0.4674], ["C", 0.0, 0.3333, 0.4674], ["Si", 0.1667, 0.6667, 0.4268], ["Si", 0.3333, 0.0, 0.4268], ["Si", 0.1667, 0.1667, 0.4268], ["Si", 0.3333, 0.5, 0.4268], ["Si", 0.5, 0.8333, 0.4268], ["Si", 0.5, 0.3333, 0.4268], ["Si", 0.6667, 0.6667, 0.4268], ["Si", 0.8333, 0.0, 0.4268], ["Si", 0.6667, 0.1667, 0.4268], ["Si", 0.8333, 0.5, 0.4268], ["Si", 0.0, 0.8333, 0.4268], ["Si", 0.0, 0.3333, 0.4268], ["C", 1.0, 0.5, 0.4134], ["C", 0.1667, 0.8333, 0.4134], ["C", 0.0, 0.0, 0.4134], ["C", 0.1667, 0.3333, 0.4134], ["C", 0.3333, 0.6667, 0.4134], ["C", 0.3333, 0.1667, 0.4134], ["C", 0.5, 0.5, 0.4134], ["C", 0.6667, 0.8333, 0.4134], ["C", 0.5, 1.0, 0.4134], ["C", 0.6667, 0.3333, 0.4134], ["C", 0.8333, 0.6667, 0.4134], ["C", 0.8333, 0.1667, 0.4134], ["Si", 1.0, 0.5, 0.3727], ["Si", 0.1667, 0.8333, 0.3727], ["Si", 0.0, 0.0, 0.3727], ["Si", 0.1667, 0.3333, 0.3727], ["Si", 0.3333, 0.6667, 0.3727], ["Si", 0.3333, 0.1667, 0.3727], ["Si", 0.5, 0.5, 0.3727], ["Si", 0.6667, 0.8333, 0.3727], ["Si", 0.5, 1.0, 0.3727], ["Si", 0.6667, 0.3333, 0.3727], ["Si", 0.8333, 0.6667, 0.3727], ["Si", 0.8333, 0.1667, 0.3727], ["C", 0.1667, 0.6667, 0.3591], ["C", 0.3333, 0.0, 0.3591], ["C", 0.1667, 0.1667, 0.3591], ["C", 0.3333, 0.5, 0.3591], ["C", 0.5, 0.8333, 0.3591], ["C", 0.5, 0.3333, 0.3591], ["C", 0.6667, 0.6667, 0.3591], ["C", 0.8333, 0.0, 0.3591], ["C", 0.6667, 0.1667, 0.3591], ["C", 0.8333, 0.5, 0.3591], ["C", 0.0, 0.8333, 0.3591], ["C", 0.0, 0.3333, 0.3591], ["H", 0.1667, 0.6667, 0.3361], ["H", 0.3333, 0.0, 0.3361], ["H", 0.1667, 0.1667, 0.3361], ["H", 0.3333, 0.5, 0.3361], ["H", 0.5, 0.8333, 0.3361], ["H", 0.5, 0.3333, 0.3361], ["H", 0.6667, 0.6667, 0.3361], ["H", 0.8333, 0.0, 0.3361], ["H", 0.6667, 0.1667, 0.3361], ["H", 0.8333, 0.5, 0.3361], ["H", 0.0, 0.8333, 0.3361], ["H", 0.0, 0.3333, 0.3361], ["Si", 0.9929, 0.5036, 0.9995], ["Si", 0.1659, 0.8335, 0.0005], ["Si", 0.9958, 0.0029, 0.9998], ["Si", 0.1635, 0.3362, 0.9988], ["Si", 0.3289, 0.6678, 0.0003], ["Si", 0.3348, 0.1682, 0.9995], ["Si", 0.502, 0.503, 0.9991], ["Si", 0.6677, 0.8359, 0.0012], ["Si", 0.5015, 0.0013, 0.9986], ["Si", 0.6713, 0.3427, 0.9998], ["Si", 0.8343, 0.6685, 0.0004], ["Si", 0.8312, 0.1661, 0.0008], ["C", 0.1626, 0.666, 0.0141], ["C", 0.3342, 0.0013, 0.0128], ["C", 0.1671, 0.1699, 0.0123], ["C", 0.333, 0.5013, 0.0124], ["C", 0.498, 0.8342, 0.0132], ["C", 0.5004, 0.3355, 0.0131], ["C", 0.6666, 0.6678, 0.0134], ["C", 0.8322, 0.0018, 0.0153], ["C", 0.6648, 0.1703, 0.0127], ["C", 0.8327, 0.5036, 0.0153], ["C", 0.0002, 0.8371, 0.0131], ["C", 0.9984, 0.3372, 0.0127], ["Si", 0.1655, 0.6661, 0.0542], ["Si", 0.3338, 0.0003, 0.0537], ["Si", 0.1667, 0.1674, 0.0535], ["Si", 0.3333, 0.5, 0.0536], ["Si", 0.4996, 0.8338, 0.0539], ["Si", 0.5003, 0.3338, 0.0538], ["Si", 0.6666, 0.6665, 0.054], ["Si", 0.8333, 0.0002, 0.0547], ["Si", 0.666, 0.1672, 0.0536], ["Si", 0.8334, 0.5005, 0.0547], ["Si", 0.9998, 0.8339, 0.0538], ["Si", 0.9999, 0.3343, 0.0537], ["C", 0.1667, 0.5, 0.0676], ["C", 0.3333, 0.8333, 0.0676], ["C", 0.1667, 1.0, 0.0676], ["C", 0.3333, 0.3333, 0.0676], ["C", 0.5, 0.6667, 0.0676], ["C", 0.5, 0.1667, 0.0676], ["C", 0.6667, 0.5, 0.0676], ["C", 0.8333, 0.8333, 0.0676], ["C", 0.6667, 1.0, 0.0676], ["C", 0.8333, 0.3333, 0.0676], ["C", 0.0, 0.6667, 0.0676], ["C", 0.0, 0.1667, 0.0676], ["Si", 0.1667, 0.5, 0.1083], ["Si", 0.3333, 0.8333, 0.1083], ["Si", 0.1667, 1.0, 0.1083], ["Si", 0.3333, 0.3333, 0.1083], ["Si", 0.5, 0.6667, 0.1083], ["Si", 0.5, 0.1667, 0.1083], ["Si", 0.6667, 0.5, 0.1083], ["Si", 0.8333, 0.8333, 0.1083], ["Si", 0.6667, 1.0, 0.1083], ["Si", 0.8333, 0.3333, 0.1083], ["Si", 0.0, 0.6667, 0.1083], ["Si", 0.0, 0.1667, 0.1083], ["C", 0.1667, 0.6667, 0.1218], ["C", 0.3333, 0.0, 0.1218], ["C", 0.1667, 0.1667, 0.1218], ["C", 0.3333, 0.5, 0.1218], ["C", 0.5, 0.8333, 0.1218], ["C", 0.5, 0.3333, 0.1218], ["C", 0.6667, 0.6667, 0.1218], ["C", 0.8333, 0.0, 0.1218], ["C", 0.6667, 0.1667, 0.1218], ["C", 0.8333, 0.5, 0.1218], ["C", 0.0, 0.8333, 0.1218], ["C", 0.0, 0.3333, 0.1218], ["Si", 0.1667, 0.6667, 0.1624], ["Si", 0.3333, 0.0, 0.1624], ["Si", 0.1667, 0.1667, 0.1624], ["Si", 0.3333, 0.5, 0.1624], ["Si", 0.5, 0.8333, 0.1624], ["Si", 0.5, 0.3333, 0.1624], ["Si", 0.6667, 0.6667, 0.1624], ["Si", 0.8333, 0.0, 0.1624], ["Si", 0.6667, 0.1667, 0.1624], ["Si", 0.8333, 0.5, 0.1624], ["Si", 0.0, 0.8333, 0.1624], ["Si", 0.0, 0.3333, 0.1624], ["C", 1.0, 0.5, 0.1758], ["C", 0.1667, 0.8333, 0.1758], ["C", 0.0, 0.0, 0.1758], ["C", 0.1667, 0.3333, 0.1758], ["C", 0.3333, 0.6667, 0.1758], ["C", 0.3333, 0.1667, 0.1758], ["C", 0.5, 0.5, 0.1758], ["C", 0.6667, 0.8333, 0.1758], ["C", 0.5, 1.0, 0.1758], ["C", 0.6667, 0.3333, 0.1758], ["C", 0.8333, 0.6667, 0.1758], ["C", 0.8333, 0.1667, 0.1758], ["Si", 1.0, 0.5, 0.2166], ["Si", 0.1667, 0.8333, 0.2166], ["Si", 0.0, 0.0, 0.2166], ["Si", 0.1667, 0.3333, 0.2166], ["Si", 0.3333, 0.6667, 0.2166], ["Si", 0.3333, 0.1667, 0.2166], ["Si", 0.5, 0.5, 0.2166], ["Si", 0.6667, 0.8333, 0.2166], ["Si", 0.5, 1.0, 0.2166], ["Si", 0.6667, 0.3333, 0.2166], ["Si", 0.8333, 0.6667, 0.2166], ["Si", 0.8333, 0.1667, 0.2166], ["C", 0.1667, 0.6667, 0.2301], ["C", 0.3333, 0.0, 0.2301], ["C", 0.1667, 0.1667, 0.2301], ["C", 0.3333, 0.5, 0.2301], ["C", 0.5, 0.8333, 0.2301], ["C", 0.5, 0.3333, 0.2301], ["C", 0.6667, 0.6667, 0.2301], ["C", 0.8333, 0.0, 0.2301], ["C", 0.6667, 0.1667, 0.2301], ["C", 0.8333, 0.5, 0.2301], ["C", 0.0, 0.8333, 0.2301], ["C", 0.0, 0.3333, 0.2301], ["H", 0.1667, 0.6667, 0.2531], ["H", 0.3333, 0.0, 0.2531], ["H", 0.1667, 0.1667, 0.2531], ["H", 0.3333, 0.5, 0.2531], ["H", 0.5, 0.8333, 0.2531], ["H", 0.5, 0.3333, 0.2531], ["H", 0.6667, 0.6667, 0.2531], ["H", 0.8333, 0.0, 0.2531], ["H", 0.6667, 0.1667, 0.2531], ["H", 0.8333, 0.5, 0.2531], ["H", 0.0, 0.8333, 0.2531], ["H", 0.0, 0.3333, 0.2531], ["B", 0.7486, 0.4149, 0.8372], ["Ta", 0.1706, 0.4043, 0.8441], ["O", 0.7132, 0.6325, 0.7235], ["O", 0.516, 0.7575, 0.6832], ["B", 0.8681, 0.8678, 0.859], ["Ta", 0.8947, 0.7963, 0.7143], ["O", 0.306, 0.8353, 0.8513], ["O", 0.2403, 0.9318, 0.7272], ["O", 0.1712, 0.8232, 0.9657], ["B", 0.5736, 0.6001, 0.7294], ["O", 0.3867, 0.8587, 0.9221], ["Ta", 0.442, 0.3328, 0.9378], ["O", 0.4725, 0.458, 0.7358], ["O", 0.9588, 0.1652, 0.9191], ["O", 0.1725, 0.5806, 0.8539], ["O", 0.1473, 0.2675, 0.7621], ["O", 0.5578, 0.1387, 0.8424], ["O", 0.3072, 0.6663, 0.9655], ["Ta", 0.4334, 0.97, 0.8227], ["O", 0.2952, 0.3404, 0.9154], ["B", 0.3504, 0.0638, 0.7369], ["O", 0.892, 0.175, 0.7948], ["O", 0.8705, 0.7476, 0.87], ["O", 0.8621, 0.1575, 0.6226], ["O", 0.6813, 0.2216, 0.7709], ["O", 0.95, 0.4319, 0.7533], ["O", 0.7413, 0.8688, 0.8575], ["O", 0.9865, 0.9536, 0.7419], ["O", 0.9885, 0.0199, 0.6238], ["B", 0.5162, 0.9488, 0.9367], ["O", 0.1557, 0.3628, 0.6239], ["O", 0.6623, 0.6693, 0.8072], ["O", 0.0173, 0.4877, 0.6235], ["O", 0.1941, 0.6028, 0.762], ["O", 0.3324, 0.1767, 0.6237], ["B", 0.5532, 0.1016, 0.7632], ["O", 0.6954, 0.3801, 0.965], ["O", 0.8416, 0.8489, 0.9206], ["O", 0.6427, 0.9821, 0.9237], ["O", 0.9945, 0.9824, 0.8488], ["Ta", 0.1247, 0.345, 0.9229], ["O", 0.1229, 0.2188, 0.8276], ["O", 0.256, 0.0808, 0.6698], ["B", 0.1696, 0.9662, 0.7965], ["O", 0.6783, 0.8452, 0.9667], ["O", 0.9501, 0.1191, 0.6659], ["Ta", 0.8011, 0.0846, 0.6942], ["O", 0.1451, 0.5315, 0.919], ["O", 0.7779, 0.9038, 0.7803], ["O", 0.8918, 0.2973, 0.6949], ["O", 0.0915, 0.7759, 0.9122], ["Ta", 0.2093, 0.718, 0.9369], ["B", 0.7305, 0.5131, 0.6364], ["B", 0.0885, 0.514, 0.7425], ["O", 0.8379, 0.6485, 0.9655], ["O", 0.4917, 0.0978, 0.7373], ["B", 0.0623, 0.0744, 0.8268], ["O", 0.7441, 0.0956, 0.8606], ["O", 0.1035, 0.4441, 0.667], ["O", 0.1546, 0.8737, 0.7754], ["O", 0.4846, 0.9918, 0.6235], ["Ta", 0.8986, 0.7188, 0.9097], ["O", 0.0675, 0.0147, 0.7996], ["O", 0.7792, 0.3346, 0.8565], ["B", 0.1827, 0.5866, 0.7912], ["O", 0.1547, 0.3425, 0.9634], ["O", 0.6455, 0.4534, 0.8407], ["Ta", 0.5036, 0.4766, 0.8196], ["O", 0.0973, 0.3338, 0.8783], ["O", 0.8258, 0.9065, 0.6974], ["O", 0.1147, 0.5016, 0.7147], ["O", 0.5721, 0.9023, 0.8313], ["O", 0.8806, 0.1326, 0.7356], ["O", 0.4496, 0.3097, 0.7972], ["B", 0.6847, 0.956, 0.8499], ["B", 0.5607, 0.8079, 0.7109], ["O", 0.687, 0.3788, 0.6239], ["Ta", 0.8664, 0.3315, 0.7866], ["B", 0.0296, 0.4106, 0.6924], ["B", 0.5114, 0.447, 0.6502], ["O", 0.3501, 0.1739, 0.9641], ["O", 0.5068, 0.4974, 0.9638], ["B", 0.0898, 0.4293, 0.6382], ["O", 0.8224, 0.4467, 0.8115], ["O", 0.4844, 0.4901, 0.6242], ["B", 0.1316, 0.8434, 0.7466], ["O", 0.5422, 0.3126, 0.9108], ["O", 0.1557, 0.8429, 0.6244], ["O", 0.6522, 0.5127, 0.6599], ["O", 0.0912, 0.4524, 0.8043], ["O", 0.5053, 0.9973, 0.9635], ["O", 0.0101, 0.728, 0.7368], ["O", 0.3548, 0.6932, 0.6245], ["Ta", 0.348, 0.3392, 0.7645], ["O", 0.6586, 0.0327, 0.6659], ["O", 0.26, 0.7068, 0.8089], ["Ta", 0.5031, 0.8529, 0.6495], ["B", 0.7149, 0.7883, 0.7938], ["Ta", 0.8172, 0.9987, 0.9413], ["B", 0.2398, 0.7042, 0.8391], ["Ta", 0.9624, 0.0894, 0.7643], ["O", 0.646, 0.841, 0.6241], ["B", 0.933, 0.0978, 0.6376], ["O", 0.6271, 0.9487, 0.7179], ["O", 0.0013, 0.7849, 0.6815], ["O", 0.4042, 0.3327, 0.6649], ["Ta", 0.1835, 0.8831, 0.6634], ["O", 0.3264, 0.8429, 0.6707], ["O", 0.5361, 0.7029, 0.7314], ["B", 0.8268, 0.512, 0.9546], ["O", 0.2773, 0.0139, 0.8158], ["O", 0.8287, 0.6418, 0.6239], ["O", 0.8237, 0.53, 0.9234], ["O", 0.8257, 0.1496, 0.9665], ["B", 0.6933, 0.188, 0.8549], ["O", 0.4833, 0.9939, 0.783], ["O", 0.3177, 0.1626, 0.7478], ["O", 0.3898, 0.503, 0.79], ["B", 0.3301, 0.2004, 0.6524], ["O", 0.9775, 0.0063, 0.9655], ["O", 0.3719, 0.4646, 0.8479], ["O", 0.9663, 0.5135, 0.9643]]}, "structure_after_r2scan": {"lattice_angstrom": [[9.228, 5.328, 0.0], [-9.228, 5.328, 0.0], [0.0, 0.0, 46.508]], "sites_fractional": [["Si", 0.0027, 0.4971, 0.5887], ["Si", 0.1658, 0.8336, 0.5884], ["Si", 0.9973, 0.0015, 0.5883], ["Si", 0.1646, 0.3381, 0.5893], ["Si", 0.337, 0.6709, 0.5895], ["Si", 0.3333, 0.168, 0.5891], ["Si", 0.4964, 0.4976, 0.5895], ["Si", 0.6632, 0.8328, 0.589], ["Si", 0.4986, 0.9991, 0.5897], ["Si", 0.6716, 0.3394, 0.5891], ["Si", 0.8338, 0.6639, 0.5889], ["Si", 0.8365, 0.1627, 0.5889], ["C", 0.1676, 0.6673, 0.5762], ["C", 0.3327, 0.0011, 0.576], ["C", 0.1669, 0.1699, 0.5765], ["C", 0.3332, 0.5016, 0.5761], ["C", 0.5001, 0.8352, 0.5747], ["C", 0.501, 0.3334, 0.576], ["C", 0.6657, 0.6651, 0.5768], ["C", 0.8305, 0.9964, 0.5746], ["C", 0.6687, 0.1685, 0.5778], ["C", 0.838, 0.5012, 0.575], ["C", 0.9987, 0.8338, 0.5763], ["C", 0.9983, 0.3311, 0.5746], ["Si", 0.167, 0.6667, 0.5353], ["Si", 0.3333, 0.0, 0.5352], ["Si", 0.1668, 0.1677, 0.5354], ["Si", 0.3333, 0.5004, 0.5353], ["Si", 0.4999, 0.8336, 0.5349], ["Si", 0.5001, 0.3333, 0.5352], ["Si", 0.6662, 0.6663, 0.5355], ["Si", 0.8323, 0.9991, 0.5347], ["Si", 0.6672, 0.167, 0.5358], ["Si", 0.8344, 0.5, 0.5349], ["Si", 0.9993, 0.8331, 0.5352], ["Si", 0.9995, 0.3327, 0.5347], ["C", 0.1667, 0.5, 0.5217], ["C", 0.3333, 0.8333, 0.5217], ["C", 0.1667, 1.0, 0.5217], ["C", 0.3333, 0.3333, 0.5217], ["C", 0.5, 0.6667, 0.5217], ["C", 0.5, 0.1667, 0.5217], ["C", 0.6667, 0.5, 0.5217], ["C", 0.8333, 0.8333, 0.5217], ["C", 0.6667, 1.0, 0.5217], ["C", 0.8333, 0.3333, 0.5217], ["C", 0.0, 0.6667, 0.5217], ["C", 0.0, 0.1667, 0.5217], ["Si", 0.1667, 0.5, 0.481], ["Si", 0.3333, 0.8333, 0.481], ["Si", 0.1667, 1.0, 0.481], ["Si", 0.3333, 0.3333, 0.481], ["Si", 0.5, 0.6667, 0.481], ["Si", 0.5, 0.1667, 0.481], ["Si", 0.6667, 0.5, 0.481], ["Si", 0.8333, 0.8333, 0.481], ["Si", 0.6667, 1.0, 0.481], ["Si", 0.8333, 0.3333, 0.481], ["Si", 0.0, 0.6667, 0.481], ["Si", 0.0, 0.1667, 0.481], ["C", 0.1667, 0.6667, 0.4674], ["C", 0.3333, 0.0, 0.4674], ["C", 0.1667, 0.1667, 0.4674], ["C", 0.3333, 0.5, 0.4674], ["C", 0.5, 0.8333, 0.4674], ["C", 0.5, 0.3333, 0.4674], ["C", 0.6667, 0.6667, 0.4674], ["C", 0.8333, 0.0, 0.4674], ["C", 0.6667, 0.1667, 0.4674], ["C", 0.8333, 0.5, 0.4674], ["C", 0.0, 0.8333, 0.4674], ["C", 0.0, 0.3333, 0.4674], ["Si", 0.1667, 0.6667, 0.4268], ["Si", 0.3333, 0.0, 0.4268], ["Si", 0.1667, 0.1667, 0.4268], ["Si", 0.3333, 0.5, 0.4268], ["Si", 0.5, 0.8333, 0.4268], ["Si", 0.5, 0.3333, 0.4268], ["Si", 0.6667, 0.6667, 0.4268], ["Si", 0.8333, 0.0, 0.4268], ["Si", 0.6667, 0.1667, 0.4268], ["Si", 0.8333, 0.5, 0.4268], ["Si", 0.0, 0.8333, 0.4268], ["Si", 0.0, 0.3333, 0.4268], ["C", 1.0, 0.5, 0.4134], ["C", 0.1667, 0.8333, 0.4134], ["C", 0.0, 0.0, 0.4134], ["C", 0.1667, 0.3333, 0.4134], ["C", 0.3333, 0.6667, 0.4134], ["C", 0.3333, 0.1667, 0.4134], ["C", 0.5, 0.5, 0.4134], ["C", 0.6667, 0.8333, 0.4134], ["C", 0.5, 1.0, 0.4134], ["C", 0.6667, 0.3333, 0.4134], ["C", 0.8333, 0.6667, 0.4134], ["C", 0.8333, 0.1667, 0.4134], ["Si", 1.0, 0.5, 0.3727], ["Si", 0.1667, 0.8333, 0.3727], ["Si", 0.0, 0.0, 0.3727], ["Si", 0.1667, 0.3333, 0.3727], ["Si", 0.3333, 0.6667, 0.3727], ["Si", 0.3333, 0.1667, 0.3727], ["Si", 0.5, 0.5, 0.3727], ["Si", 0.6667, 0.8333, 0.3727], ["Si", 0.5, 1.0, 0.3727], ["Si", 0.6667, 0.3333, 0.3727], ["Si", 0.8333, 0.6667, 0.3727], ["Si", 0.8333, 0.1667, 0.3727], ["C", 0.1667, 0.6667, 0.3591], ["C", 0.3333, 0.0, 0.3591], ["C", 0.1667, 0.1667, 0.3591], ["C", 0.3333, 0.5, 0.3591], ["C", 0.5, 0.8333, 0.3591], ["C", 0.5, 0.3333, 0.3591], ["C", 0.6667, 0.6667, 0.3591], ["C", 0.8333, 0.0, 0.3591], ["C", 0.6667, 0.1667, 0.3591], ["C", 0.8333, 0.5, 0.3591], ["C", 0.0, 0.8333, 0.3591], ["C", 0.0, 0.3333, 0.3591], ["H", 0.1667, 0.6667, 0.3361], ["H", 0.3333, 0.0, 0.3361], ["H", 0.1667, 0.1667, 0.3361], ["H", 0.3333, 0.5, 0.3361], ["H", 0.5, 0.8333, 0.3361], ["H", 0.5, 0.3333, 0.3361], ["H", 0.6667, 0.6667, 0.3361], ["H", 0.8333, 0.0, 0.3361], ["H", 0.6667, 0.1667, 0.3361], ["H", 0.8333, 0.5, 0.3361], ["H", 0.0, 0.8333, 0.3361], ["H", 0.0, 0.3333, 0.3361], ["Si", 0.9921, 0.4983, 0.0001], ["Si", 0.167, 0.8299, 0.0005], ["Si", 0.9963, 0.0001, 0.0], ["Si", 0.1639, 0.3335, 0.9994], ["Si", 0.3295, 0.6642, 0.0009], ["Si", 0.3344, 0.1643, 0.0001], ["Si", 0.502, 0.5006, 0.9991], ["Si", 0.6679, 0.8335, 0.001], ["Si", 0.5013, 0.9981, 0.9989], ["Si", 0.669, 0.3381, 0.0008], ["Si", 0.8348, 0.6666, 0.9998], ["Si", 0.8317, 0.1634, 0.001], ["C", 0.1625, 0.6624, 0.0141], ["C", 0.3343, 0.9981, 0.0129], ["C", 0.1671, 0.167, 0.0123], ["C", 0.3335, 0.4987, 0.0126], ["C", 0.4985, 0.8316, 0.0132], ["C", 0.4995, 0.3329, 0.0134], ["C", 0.6676, 0.6659, 0.013], ["C", 0.8324, 0.9992, 0.0153], ["C", 0.6651, 0.1674, 0.0127], ["C", 0.832, 0.5013, 0.0151], ["C", 0.0009, 0.8341, 0.0127], ["C", 0.9983, 0.3338, 0.013], ["Si", 0.1654, 0.6654, 0.0543], ["Si", 0.3337, 0.9996, 0.0538], ["Si", 0.1667, 0.1668, 0.0536], ["Si", 0.3334, 0.4995, 0.0537], ["Si", 0.4997, 0.8333, 0.0539], ["Si", 0.5, 0.3334, 0.054], ["Si", 0.6669, 0.6662, 0.0539], ["Si", 0.8332, 0.9998, 0.0547], ["Si", 0.666, 0.1666, 0.0538], ["Si", 0.8332, 0.5003, 0.0547], ["Si", 0.9998, 0.8332, 0.0537], ["Si", 0.9998, 0.3337, 0.0539], ["C", 0.1667, 0.5, 0.0676], ["C", 0.3333, 0.8333, 0.0676], ["C", 0.1667, 1.0, 0.0676], ["C", 0.3333, 0.3333, 0.0676], ["C", 0.5, 0.6667, 0.0676], ["C", 0.5, 0.1667, 0.0676], ["C", 0.6667, 0.5, 0.0676], ["C", 0.8333, 0.8333, 0.0676], ["C", 0.6667, 1.0, 0.0676], ["C", 0.8333, 0.3333, 0.0676], ["C", 0.0, 0.6667, 0.0676], ["C", 0.0, 0.1667, 0.0676], ["Si", 0.1667, 0.5, 0.1083], ["Si", 0.3333, 0.8333, 0.1083], ["Si", 0.1667, 1.0, 0.1083], ["Si", 0.3333, 0.3333, 0.1083], ["Si", 0.5, 0.6667, 0.1083], ["Si", 0.5, 0.1667, 0.1083], ["Si", 0.6667, 0.5, 0.1083], ["Si", 0.8333, 0.8333, 0.1083], ["Si", 0.6667, 1.0, 0.1083], ["Si", 0.8333, 0.3333, 0.1083], ["Si", 0.0, 0.6667, 0.1083], ["Si", 0.0, 0.1667, 0.1083], ["C", 0.1667, 0.6667, 0.1218], ["C", 0.3333, 0.0, 0.1218], ["C", 0.1667, 0.1667, 0.1218], ["C", 0.3333, 0.5, 0.1218], ["C", 0.5, 0.8333, 0.1218], ["C", 0.5, 0.3333, 0.1218], ["C", 0.6667, 0.6667, 0.1218], ["C", 0.8333, 0.0, 0.1218], ["C", 0.6667, 0.1667, 0.1218], ["C", 0.8333, 0.5, 0.1218], ["C", 0.0, 0.8333, 0.1218], ["C", 0.0, 0.3333, 0.1218], ["Si", 0.1667, 0.6667, 0.1624], ["Si", 0.3333, 0.0, 0.1624], ["Si", 0.1667, 0.1667, 0.1624], ["Si", 0.3333, 0.5, 0.1624], ["Si", 0.5, 0.8333, 0.1624], ["Si", 0.5, 0.3333, 0.1624], ["Si", 0.6667, 0.6667, 0.1624], ["Si", 0.8333, 0.0, 0.1624], ["Si", 0.6667, 0.1667, 0.1624], ["Si", 0.8333, 0.5, 0.1624], ["Si", 0.0, 0.8333, 0.1624], ["Si", 0.0, 0.3333, 0.1624], ["C", 1.0, 0.5, 0.1758], ["C", 0.1667, 0.8333, 0.1758], ["C", 0.0, 0.0, 0.1758], ["C", 0.1667, 0.3333, 0.1758], ["C", 0.3333, 0.6667, 0.1758], ["C", 0.3333, 0.1667, 0.1758], ["C", 0.5, 0.5, 0.1758], ["C", 0.6667, 0.8333, 0.1758], ["C", 0.5, 1.0, 0.1758], ["C", 0.6667, 0.3333, 0.1758], ["C", 0.8333, 0.6667, 0.1758], ["C", 0.8333, 0.1667, 0.1758], ["Si", 1.0, 0.5, 0.2166], ["Si", 0.1667, 0.8333, 0.2166], ["Si", 0.0, 0.0, 0.2166], ["Si", 0.1667, 0.3333, 0.2166], ["Si", 0.3333, 0.6667, 0.2166], ["Si", 0.3333, 0.1667, 0.2166], ["Si", 0.5, 0.5, 0.2166], ["Si", 0.6667, 0.8333, 0.2166], ["Si", 0.5, 1.0, 0.2166], ["Si", 0.6667, 0.3333, 0.2166], ["Si", 0.8333, 0.6667, 0.2166], ["Si", 0.8333, 0.1667, 0.2166], ["C", 0.1667, 0.6667, 0.2301], ["C", 0.3333, 0.0, 0.2301], ["C", 0.1667, 0.1667, 0.2301], ["C", 0.3333, 0.5, 0.2301], ["C", 0.5, 0.8333, 0.2301], ["C", 0.5, 0.3333, 0.2301], ["C", 0.6667, 0.6667, 0.2301], ["C", 0.8333, 0.0, 0.2301], ["C", 0.6667, 0.1667, 0.2301], ["C", 0.8333, 0.5, 0.2301], ["C", 0.0, 0.8333, 0.2301], ["C", 0.0, 0.3333, 0.2301], ["H", 0.1667, 0.6667, 0.2531], ["H", 0.3333, 0.0, 0.2531], ["H", 0.1667, 0.1667, 0.2531], ["H", 0.3333, 0.5, 0.2531], ["H", 0.5, 0.8333, 0.2531], ["H", 0.5, 0.3333, 0.2531], ["H", 0.6667, 0.6667, 0.2531], ["H", 0.8333, 0.0, 0.2531], ["H", 0.6667, 0.1667, 0.2531], ["H", 0.8333, 0.5, 0.2531], ["H", 0.0, 0.8333, 0.2531], ["H", 0.0, 0.3333, 0.2531], ["B", 0.7784, 0.3728, 0.8456], ["Ta", 0.2193, 0.3681, 0.8446], ["O", 0.7191, 0.5974, 0.728], ["O", 0.5082, 0.7254, 0.6806], ["B", 0.8794, 0.8394, 0.8602], ["Ta", 0.9023, 0.7572, 0.7163], ["O", 0.3132, 0.7964, 0.8507], ["O", 0.2615, 0.8949, 0.7351], ["O", 0.1749, 0.8138, 0.9657], ["B", 0.5759, 0.5554, 0.7325], ["O", 0.391, 0.8534, 0.9221], ["Ta", 0.4628, 0.3245, 0.9399], ["O", 0.4883, 0.4227, 0.7469], ["O", 0.9663, 0.1642, 0.9192], ["O", 0.2378, 0.5512, 0.8543], ["O", 0.1601, 0.2215, 0.765], ["O", 0.5719, 0.1052, 0.8478], ["O", 0.3095, 0.659, 0.9659], ["Ta", 0.4438, 0.9466, 0.8258], ["O", 0.311, 0.333, 0.9191], ["B", 0.3665, 0.0259, 0.7452], ["O", 0.9131, 0.1281, 0.7993], ["O", 0.8801, 0.7244, 0.8729], ["O", 0.8603, 0.1489, 0.6236], ["O", 0.7047, 0.1773, 0.776], ["O", 0.9644, 0.3927, 0.7578], ["O", 0.749, 0.826, 0.8526], ["O", 0.0015, 0.9132, 0.744], ["O", 0.9871, 0.0111, 0.6234], ["B", 0.5197, 0.9472, 0.9369], ["O", 0.1505, 0.355, 0.6244], ["O", 0.672, 0.621, 0.8073], ["O", 0.0148, 0.4828, 0.6239], ["O", 0.2123, 0.5509, 0.7628], ["O", 0.3314, 0.1667, 0.6241], ["B", 0.5719, 0.0724, 0.7671], ["O", 0.687, 0.3738, 0.9653], ["O", 0.8428, 0.8475, 0.9195], ["O", 0.6465, 0.984, 0.9237], ["O", 0.0057, 0.9637, 0.8529], ["Ta", 0.1388, 0.3378, 0.9235], ["O", 0.1684, 0.1802, 0.8273], ["O", 0.256, 0.0694, 0.6702], ["B", 0.1649, 0.9146, 0.7996], ["O", 0.6804, 0.8439, 0.9664], ["O", 0.9316, 0.0809, 0.6665], ["Ta", 0.7957, 0.0422, 0.697], ["O", 0.1554, 0.5225, 0.9183], ["O", 0.7804, 0.8566, 0.7809], ["O", 0.8856, 0.2528, 0.7], ["O", 0.0909, 0.7639, 0.9139], ["Ta", 0.2156, 0.7099, 0.9371], ["B", 0.7291, 0.5103, 0.6364], ["B", 0.0976, 0.4675, 0.7445], ["O", 0.8415, 0.6449, 0.9642], ["O", 0.513, 0.0778, 0.7415], ["B", 0.0784, 0.0367, 0.8294], ["O", 0.7526, 0.0471, 0.8631], ["O", 0.0716, 0.4114, 0.6676], ["O", 0.1407, 0.8116, 0.7802], ["O", 0.4895, 0.9857, 0.6244], ["Ta", 0.8985, 0.7085, 0.9137], ["O", 0.0594, 0.9577, 0.8032], ["O", 0.7925, 0.2878, 0.8661], ["B", 0.2025, 0.5405, 0.7922], ["O", 0.1543, 0.3381, 0.964], ["O", 0.6928, 0.4335, 0.8481], ["Ta", 0.5419, 0.439, 0.8278], ["O", 0.1261, 0.3014, 0.8772], ["O", 0.8371, 0.8727, 0.7006], ["O", 0.1135, 0.4569, 0.7162], ["O", 0.5765, 0.8697, 0.8313], ["O", 0.8831, 0.0854, 0.7392], ["O", 0.4907, 0.2822, 0.8039], ["B", 0.6918, 0.9152, 0.8492], ["B", 0.5512, 0.7549, 0.7089], ["O", 0.6856, 0.3761, 0.624], ["Ta", 0.8916, 0.2877, 0.7914], ["B", 0.0182, 0.3701, 0.6945], ["B", 0.509, 0.4399, 0.6503], ["O", 0.3524, 0.1649, 0.9647], ["O", 0.5098, 0.4954, 0.9638], ["B", 0.0771, 0.4143, 0.6385], ["O", 0.8459, 0.3872, 0.8196], ["O", 0.4813, 0.4833, 0.6246], ["B", 0.1391, 0.7989, 0.7506], ["O", 0.5442, 0.2912, 0.9107], ["O", 0.1556, 0.834, 0.6239], ["O", 0.6502, 0.5076, 0.6602], ["O", 0.1114, 0.41, 0.8064], ["O", 0.5062, 0.9933, 0.9636], ["O", 0.0232, 0.6903, 0.7373], ["O", 0.3525, 0.6852, 0.6244], ["Ta", 0.3592, 0.2964, 0.7737], ["O", 0.6512, 0.0079, 0.6703], ["O", 0.2783, 0.6648, 0.8083], ["Ta", 0.5019, 0.8396, 0.6491], ["B", 0.7242, 0.7439, 0.7953], ["Ta", 0.8211, 0.9973, 0.9413], ["B", 0.2717, 0.6667, 0.8384], ["Ta", 0.9734, 0.0449, 0.7666], ["O", 0.6476, 0.8362, 0.6242], ["B", 0.9242, 0.0797, 0.6376], ["O", 0.6249, 0.8902, 0.7197], ["O", 0.0112, 0.7604, 0.6827], ["O", 0.4034, 0.3231, 0.6651], ["Ta", 0.1857, 0.8719, 0.6626], ["O", 0.3278, 0.8332, 0.6711], ["O", 0.5137, 0.6334, 0.726], ["B", 0.826, 0.5001, 0.9546], ["O", 0.2776, 0.9743, 0.818], ["O", 0.8266, 0.6398, 0.6242], ["O", 0.8206, 0.5137, 0.9237], ["O", 0.8277, 0.1464, 0.9666], ["B", 0.7054, 0.1441, 0.8609], ["O", 0.4864, 0.9639, 0.7859], ["O", 0.3296, 0.1123, 0.7605], ["O", 0.3794, 0.4382, 0.8027], ["B", 0.3298, 0.1899, 0.6528], ["O", 0.9775, 0.0011, 0.9655], ["O", 0.4111, 0.4122, 0.857], ["O", 0.9605, 0.5004, 0.9647]]}, "definitions": "The barrier for holes is the channel's valence edge less the insulator's, and that for electrons is the insulator's conduction edge less the channel's. By our own rule, the glass's valence edge passes over one filled level for every 20 anions, which in oxides usually puts it 0.2 to 0.7 eV under the highest, and with nitrogen can put it further. Its conduction edge passes over up to as many empty levels that are spread over fewer than ten atoms.", "notes_on_the_results": {"known_limit": "Against 12 measured cases on GaN and SiC, ten of this method's conduction edges were within about 0.8 eV, as often high as low. MgO's was about 3 eV too low, and that of an oxide of Al and Ti 1.5 eV too high. So a change in the barrier for electrons between insulators was no better than predicting none. "}, "run_times": ["r²SCAN and HSE06 on the channel's crystal (8 atoms): 8 s on 16 vCPUs (Intel Xeon).", "melt, quench and vibrations of the glass with PET-MAD, 6 runs (116 atoms): 1,143 to 2,749 s each on 4 vCPUs (AMD EPYC, Intel Xeon).", "r²SCAN relaxation of the glass in the DFT code, 6 runs (116 atoms): 215 to 746 s each on 16 vCPUs (AMD EPYC, Intel Xeon).", "levels of the glass in the DFT code, once with HSE06 and twice with dielectric-dependent PBE0, 6 runs (116 atoms): 225 to 488 s each on 16 vCPUs (AMD EPYC, Intel Xeon).", "melt and quench of the insulator on the channel with PET-MAD, 10 runs (290 atoms): 1,222 to 2,003 s each on 16 vCPUs (AMD EPYC).", "r²SCAN relaxation of the stack in the DFT code, 10 runs (386 atoms): 206 to 440 s each on 16 vCPUs (AMD EPYC, Intel Xeon)."]}